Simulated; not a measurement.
{"formula": "Nb14ZnSn", "space_group": "P4/mmm", "property": "optical response and colour of a metal", "method": {"name": "r²SCAN", "program": "dft", "known_error": "In our tests on 21 metals, its reflectance near 633 nm missed the measured one by 4 percentage points in the median, but by 19 to 28 in copper, TiN and AuAl₂, and in an earlier test by 38 in VN."}, "notes": ["The spectrum is that of independent particles, without local fields or spin–orbit coupling. The free electrons' damping isn't calculated, but taken as 0.1 eV. The transitions between bands are smeared by 0.1 eV, and their lifetimes, which would smooth peaks and dips, are left out.", "A reflectance is a flat surface's at normal incidence, and the colour is that of its mirror reflection in daylight. They and ε are means over polarisations. The film is free-standing and has that mean ε, and the sunlight is AM1.5G. The sphere is far smaller than the wavelength, and a value for a range is a mean over photon energy.", "The lowest plasmon is taken as the first energy at which ε₁ rises through zero with an ε₂ under 2, or under 5 if that zero is sharp. The strongest peak of energy loss can lie far higher. Over 8 eV ε₁ often grazes zero, so the plasmon can be many eV wide, and another zero could have counted. Its energy hasn't been tested against measurement."], "structure": {"cell": {"a": 6.628, "c": 6.576}, "sites": [["Nb", "1a", 0, 0, 0], ["Nb", "1c", 0.5, 0.5, 0], ["Nb", "2e", 0, 0.5, 0.5], ["Nb", "2f", 0, 0.5, 0], ["Nb", "8r", 0.2457, 0.2457, 0.2415], ["Zn", "1b", 0, 0, 0.5], ["Sn", "1d", 0.5, 0.5, 0.5]], "relaxed_in": "r²SCAN", "starting_structure": "a calculated one from the Alexandria database"}, "values": {"unscreened_plasma_energy_of_free_electrons_eV": 4.33, "least_unscreened_plasma_energy_over_polarisations_eV": 4.25, "polarisation_of_plasmon_and_onset": "none, as they are those of the mean ε", "lowest_plasmon_eV": 20.45, "interband_onset_eV": null, "reflectance_percent": {"450 nm": 54, "550 nm": 61, "633 nm": 65, "650 nm": 65}, "permittivity_at_633_nm": {"ε1": -8.4, "ε2": 27}, "interband_ε2": {"0.5 eV": 91, "0.75 eV": 52, "1 eV": 55, "1.25 eV": 48, "1.5 eV": 39, "2 eV": 26, "3 eV": 19, "5 eV": 15}, "plasmonic_quality_−ε1/ε2_at_633_nm": 0.31, "colour_CIELAB": {"L*": 82, "a*": 1, "b*": 6, "C*": 6}, "sunlight_absorbed_by_an_opaque_piece_percent": 34, "daylight_through_a_10_nm_film_percent": 19, "width_of_hyperbolic_range_eV": 0.0, "absorption_of_a_small_sphere_in_water_um2_per_um3": {"400 to 700 nm": 12, "700 to 1350 nm": 3.3}, "mean_interband_ε2_from_800_to_2500_nm": 53}, "ground_state": {"method": "r²SCAN", "program": "dft", "energy_above_hull_meV_per_atom": 67, "magnetic_order": "none"}, "notes_on_the_results": {"notes": ["The free electrons' plasma energy is 4.33 eV (4.2 across c and 4.5 along c). With the transitions between bands, the lowest plasmon lies at 20.45 eV, where the mean ε₁ rises through zero and ε₂, with the free electrons' part, is 0.46.", "The mean ε₂ of the transitions between bands is already over 1 at 0.3 eV, the lowest energy that is looked at, so no onset is given. A clear window, in which it stays under 1 just above the plasmon, is looked for only where the plasmon lies under 5 eV.", "At 633 nm, depending on the polarisation, it reflects 63% across c and 68% along c, a contrast of 5 points.", "The absorption of a small sphere of it in water has no strong, clear peak between 0.5 and 5 eV, but rises to 34 μm² per μm³ by 5 eV. The sphere's plasmon needs ε₁ near −3.5 and a small ε₂.", "From 3.93 eV to 4.24 eV, ε₁ is negative for one polarisation and positive for another, and that is the widest of several such stretches. But to count as hyperbolic it has to be larger in size than ε₂ in both, and no such range is 0.05 eV wide. Within that stretch it comes nearest at 4.17 eV, where ε is −1.2 + 18i across c and 1.1 + 17i along c."]}, "run_times": {"this_property": ["r²SCAN single point with independent-particle optics (16 atoms, 200 k-points, 100-point k-mesh for the optics, 263 bands, k·p interpolation between the k-points): 2.4 min on 4 vCPUs (AMD EPYC)."]}}